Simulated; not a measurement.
{"formula": "NaBaPdH3", "space_group": "P6_3/mmc", "property": "point defect", "of": {"defect": "Ba vacancy"}, "method": {"name": "r²SCAN supercell at one k-point, searched from several starting structures in PBEsol, corrected for its size, and set against HSE06's band edges", "program": "VASP 6.6.1, with our DFT code for the band edges and the permittivity, and pydefect 0.10.1 for the correction"}, "notes": ["Charges from +4 to −2 were calculated, in a supercell of 72 atoms whose images lie 10.5 Å apart. There, at one mean-value k-point, away from Γ, VASP relaxed 19 defect structures with PBEsol, and then, with r²SCAN, the best at each charge that the defect held. A relaxation stops, often at its first step in the second functional, once it is predicted to gain under 4 meV more in the first or 8 meV in the second, and that gain is counted. One that runs out of steps may have up to 50 meV left. The size correction (after Kumagai and Oba) uses a static permittivity of 12.8 to 17.0 by axis.", "The remaining notes are on the crystal's structure and ground state.", "The gap in r²SCAN is typically 20 to 30% too narrow, by our tests."], "caution": "Some of these results are doubtful; see the notes after them.", "values": {"stable_charges": null, "transition_levels": null, "formation_energy_with_fermi_level_at_valence_band_top_eV": null, "formation_energy_with_fermi_level_in_mid_gap_eV": null}, "structure": {"cell": {"a": 6.066, "c": 6.055}, "sites": [["Na", "2a", 0, 0, 0], ["Ba", "2c", "1/3", "2/3", 0.25], ["Pd", "2d", "1/3", "2/3", 0.75], ["H", "6h", 0.8312, 0.6624, 0.25]], "relaxed_in": "r²SCAN", "starting_structure": "a calculated one from the Materials Project"}, "ground_state": {"method": "r²SCAN", "program": "our DFT code", "energy_above_hull_meV_per_atom": 0, "magnetic_order": "none"}, "notes_on_the_results": {"notes": ["The band edges are HSE06's, by our DFT code, 2.3 eV apart. Aligned by the mean electrostatic potential, HSE06's valence-band top lies 0.44 eV below r²SCAN's, and its conduction-band bottom 0.12 eV above r²SCAN's, whose gap is 1.78 eV with the supercell's settings. Unless it is said below, a deep level stays put while those edges move, so its depth changes by that edge's shift.", "The defect's levels aren't settled, since at a charge of +4, +3 and +2 the whole cell rearranged. Started from the same rearrangement, the perfect supercell gains nothing that matters in PBEsol, so the rearrangement is the defect's own, and reaches too far for this cell.", "The study goes on without counting those runs of the defect, so none of the numbers below is settled. That leaves no calculated state at a charge of +4 and +3, though one there may be stable. It may lie far lower, so any formation energy below may be far too high, and any charge beyond those that were calculated is a guess. As the Fermi level rises through the gap, the defect's charge goes from +2 to +1, then 0, then −1, then −2. (+2/+1) lies 0.39 eV above the valence-band top and 1.96 eV below the conduction-band bottom. (+1/0) lies 0.56 eV above the valence-band top and 1.78 eV below the conduction-band bottom. (0/−1) lies 0.95 eV above the valence-band top and 1.40 eV below the conduction-band bottom. (−1/−2) lies 1.15 eV above the valence-band top and 1.20 eV below the conduction-band bottom.", "At a charge of 0, one Na atom nearby moves 3.4 Å, into the empty site, and then has 6 H at 2.86 to 3.48 Å, 5 Pd at 2.87 to 3.29 Å and 1 Na at 3.16 Å. At a charge of −1, with one unpaired electron and 62% of the atoms' spin on two Pd, one Na atom nearby moves 3.5 Å, into the empty site, and then has 5 Pd at 2.98 to 3.34 Å, 10 H at 3.08 to 3.63 Å and 2 Na at 3.18 to 3.64 Å. At a charge of +1, with one unpaired electron and 67% of the atoms' spin on two Pd, one Na atom nearby moves 3.4 Å, into the empty site, and then has 2 H at 2.28 to 2.58 Å. At a charge of +2, one Na atom nearby moves 3.1 Å, into the empty site, and then has 4 H at 2.21 to 2.54 Å. At a charge of −2, one Na atom nearby moves 3.7 Å, into the empty site, and then has 5 Pd at 3.03 to 3.38 Å, 10 H at 3.23 to 3.67 Å and 3 Na at 3.31 to 3.55 Å.", "Formation energy, not settled: 2.08 eV with the Fermi level in mid-gap (1.39 eV at the valence-band top and −0.26 eV at the conduction-band bottom), with a chemical potential, counted from the element at 0 K, of −0.86 eV for Ba, in equilibrium with solid Ba₂PdH₄ from the Materials Project, solid BaPd₂ from the Materials Project and solid NaH from the Materials Project. By these energies the crystal can't form from H₂ at 1000 K and 1 bar (−0.71 eV for H), so the growth that needs the least of that gas is taken, whether or not it is the best. Where the energy is below zero, the defect would form until it had moved the Fermi level.", "At a charge of −1 the defect can capture an electron from the conduction-band bottom, which frees 1.20 eV. Its luminescence isn't settled, since its levels aren't, so these numbers are only for information. The atoms then move, by 3.3 amu^½ Å in mass-weighted distance, and give 0.40 eV to phonons, so the emission peaks at 0.79 eV. Of that relaxation, 0.19 eV is the correction for the cell's size, mostly for the ions' polarisation beyond it. The motion and its forces are only those within the cell. By the forces that set off that motion, the phonons' mean energy is 77 meV, and so the Huang–Rhys factor is 5.2. That makes the band 0.42 eV wide at half its height in the cold, and 0.44 eV at 300 K. The two states' parabolas cross 0.39 eV up, which is the classical barrier to capture without light. Any error in HSE06's gap passes into these energies.", "At a charge of +4, +3 and +2 at least one starting structure didn't settle, or rearranged the whole cell, and is left out.", "These further numbers aren't settled. States at a charge of +4, +3 and +2 aren't counted, since the whole cell rearranged. If they are counted, then by r²SCAN's own states, at +4, +3, +2, +1, 0, −1 and −2, (+4/+2) lies 0.07 eV above the valence-band top, (+2/0) lies 0.67 eV above the valence-band top and the uncounted state at a charge of +3 misses being stable by 0.76 eV. A carrier in a wide orbital is counted from its band edge there, and moves with it from r²SCAN to HSE06. The energy of so spread a hole depends on the cell. At its one k-point, the perfect crystal's highest filled level lies 0.24 eV below the valence-band top.", "At a charge of 0, −1, +2 and −2 it has in effect become Na on Ba's site beside a vacancy of Na. No barrier to that change was calculated, so a plain vacancy may persist, with other levels. Only the nearest neighbours are listed, so longer bonds may be left out."], "on_the_method": {"known_error": "This sort of defect wasn't checked systematically, but donors' levels deeper than 0.1 eV were 0.4 eV from measured ones on average, and anion vacancies' 0.6 eV; formation energies were 0.5 eV off for Schottky and Frenkel pairs, nearly all in halides, and a like calculation of neutral oxygen vacancies was 0.8 eV off."}}, "run_times": {"this_property": ["Our DFT code, r²SCAN single point (12 atoms, 4×4×4 k-mesh): 6 s on 4 vCPUs (AMD EPYC).", "Our DFT code, HSE06 single point with band energies (12 atoms, 4×4×4 k-mesh, bands at 4 k-points): 49 s on 16 vCPUs (AMD EPYC).", "Our DFT code, r²SCAN single point with band energies (12 atoms, 5×5×5 k-mesh, bands at 4 k-points): 8 s on 4 vCPUs (AMD EPYC).", "Our DFT code, r²SCAN DFPT Γ-point phonons, permittivity and Born charges with their ground state (12 atoms, 5×5×5 k-mesh, further k-points of its own for the field's response): 33 s on 16 vCPUs (AMD EPYC).", "Our DFT code, r²SCAN DFPT Γ-point phonons with their ground state (12 atoms, 7×7×7 k-mesh): 29 s on 16 vCPUs (AMD EPYC).", "pydefect, finite-size charge corrections, 28 runs: 2 to 5 s each on 4 vCPUs (AMD EPYC), summing to 87 s.", "Its runs, timed or not, include those on the perfect crystal, and any on an element, but not those behind its hull of competing phases."]}}